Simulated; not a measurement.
{"material": "amorphous SiO₂/largely crystalline HfO₂ with an oxide layer of 50% In and 50% Nb, at 10.9×10¹⁴ cations/cm²", "family": "thinner and thicker dipole layers between amorphous silica and largely crystalline hafnia", "design": {"dopant": "Nb", "codopant": "In", "share": 50, "cations": 12}, "added_cations_1e14_per_cm2": {"In": 5.44, "Nb": 5.44}, "method": "Learned potentials made this structure. NEP89 quenched the two films, and PET-MAD relaxed them, and then, with every mass set to 25 u, melted the middle of the stack at 5000 K, held it at 3200 K for 4.5 ps, cooled it to 1400 K in 9 ps and then to 100 K, and relaxed it. r²SCAN at 500 eV (PAW, Γ point, dipole correction) then relaxed it for up to 12 steps, towards 0.12 eV/Å. Atoms tagged 0 stayed where the potentials put them, and those tagged 2 moved as one body. The undoped stacks' and crystalline oxides' values were calculated beforehand in the DFT code, with the same PAW files. A threshold shift is the vacuum step of a blank, which is the same stack with a layer of HfO₂, less this stack's. The blank's layer has as many cations as this one. What HSE06 adds to the blank is taken from a blank with eight. No cell was tested for whether bonds still join the silica to the hafnia.", "check_against_measurements": "At this dose the method failed its check. With La, Al and Y, mean shifts from the blank were 0.37 V off, where predicting no shift gives 0.29, though the three came out in the measured order. From the stack with no layer, which wasn't the check's zero, they were 0.20 V off. The measured values were interpolated or scaled from other doses, and the other elements and quantities are unchecked at this one. No measured shift was compared for In. No measured shift was compared for Nb.", "limits": "There is no silicon channel, gate metal or fixed charge, and the layer was put at the interface by hand. The potentials have no explicit long-range electrostatics. PET-MAD's energies favour large dipoles more than r²SCAN's do, so it probably exaggerates differences between layers. The slab's free faces can set its gap. The melt's height is fixed by an assumed volume for each oxide, which the added thickness mostly repeats.", "note": "This is one small glass. Its step scatters from glass to glass by 0.6 to 1.2 V, depending on the layer, so only the mean of many is a prediction. A state's shares are as the DFT code divides it among the atoms, and another division would give other shares.", "zero_of_the_shifts": "The blank only adds HfO₂ to HfO₂, which should shift nothing, yet its vacuum step lies 0.41 ± 0.05 V from that of the stack with no layer, for an unknown cause. So the zero of these shifts is unsure by about that much, and those from the blank were mostly more negative than the measured ones. This layer's mean shift is negative from the blank and positive from the stack with no layer, so the calculation doesn't show which way it moves a threshold.", "threshold_shift_of_all_cells_V": {"mean": -0.185, "standard_error": 0.071, "cells": 127, "mean_from_the_stack_with_no_layer": 0.226}, "r2SCAN": {"vacuum_step_hafnia_less_silica_eV": -1.926, "slab_gap_eV": 2.539, "highest_filled_state_shares": {"O": 0.94, "Si": 0.02, "Hf": 0.0, "In": 0.04, "Nb": 0.0}, "lowest_empty_state_shares": {"O": 0.34, "Si": 0.0, "Hf": 0.02, "In": 0.05, "Nb": 0.58}, "threshold_shift_V": 0.048, "largest_force_left_eV_per_angstrom": 0.919, "dopants": {"In": {"effective_coordination_number": 4.83, "oxygen_bond_angstrom": 2.103, "share_of_its_oxygens_on_Si": 0.52, "share_of_its_oxygens_on_Hf": 0.44}, "Nb": {"effective_coordination_number": 4.45, "oxygen_bond_angstrom": 1.904, "share_of_its_oxygens_on_Si": 0.28, "share_of_its_oxygens_on_Hf": 0.44}}, "Si_O_Si_bridges": 39, "oxygens_on_one_Si": 19, "O_O_bonds": 0}, "structure_from_the_learned_potentials": {"cell_angstrom": [10.5, 10.5, 31.0], "elements": "O O O O O O Si O O O O Si O Si O O O O O O Si Si O O O Si O O Si Si O O Si O O O Si Si O O O Si O Si O Si O O O O O Si Si Si O O Si Si O Si O Si O Si O O O Si O O O Si O O O Hf O O O Hf Hf Hf O O O Hf Hf O O O O O O O O O O O Hf O O Hf O Hf O Hf O O Hf Hf O O Hf O O Hf Hf Hf O O O O O Hf Hf Hf O O O O O O Hf O O O Hf Hf O O Hf Hf O O O O In O O O Nb In O O O Nb O Nb In In In O O O Nb O O Nb O O O O O O O O Nb O O In", "tags": "100011010110110101000100011010111101001101001011100110001101101100100010121122221211212212122221111112212112212121122112222121111212211211122212111111111111111111111111111111111111", "positions_angstrom": [[1.278, 2.079, 11.897], [0.661, 9.747, 8.263], [6.392, 0.08, 5.998], [7.056, 6.276, 7.888], [8.393, 8.54, 10.039], [6.475, 4.374, 9.666], [3.548, 4.322, 8.51], [1.402, 9.933, 10.768], [1.014, 5.761, 5.64], [3.811, 6.765, 11.536], [3.77, 9.198, 12.506], [2.032, 4.522, 5.939], [7.96, 7.258, 14.794], [6.993, 9.294, 10.011], [0.21, 8.219, 6.145], [8.804, 1.898, 9.481], [8.786, 9.761, 6.988], [2.953, 5.61, 9.387], [6.623, 9.384, 8.412], [3.448, 2.837, 9.157], [7.683, 5.137, 8.819], [4.769, 8.036, 11.986], [4.848, 4.446, 7.54], [6.923, 8.059, 6.063], [3.56, 4.6, 5.287], [1.616, 6.592, 9.045], [4.636, 3.955, 15.576], [0.083, 6.417, 8.051], [1.889, 9.604, 9.272], [8.781, 2.547, 8.012], [4.723, 8.238, 17.551], [3.013, 3.147, 13.612], [2.267, 6.277, 11.869], [5.716, 7.647, 13.257], [0.452, 0.403, 5.885], [9.742, 0.451, 11.63], [10.4, 6.648, 6.441], [6.131, 1.59, 6.565], [1.083, 6.684, 10.623], [9.659, 7.466, 12.824], [1.228, 3.154, 5.49], [3.013, 9.939, 13.734], [7.602, 1.926, 7.125], [0.953, 1.858, 6.451], [9.137, 7.902, 17.525], [5.069, 4.354, 5.934], [2.327, 8.058, 8.899], [5.728, 8.539, 10.771], [8.209, 2.512, 11.934], [2.431, 1.623, 7.06], [10.278, 2.245, 7.505], [0.835, 0.488, 11.896], [8.479, 1.287, 10.965], [3.51, 1.493, 8.253], [5.62, 2.829, 5.614], [5.017, 1.381, 7.719], [9.517, 7.418, 14.372], [6.619, 6.609, 14.109], [8.871, 6.285, 5.955], [3.521, 4.237, 16.722], [1.494, 10.376, 13.266], [7.275, 6.494, 6.296], [5.525, 1.447, 15.931], [1.622, 3.371, 12.838], [2.263, 4.556, 7.551], [8.531, 4.134, 7.88], [7.222, 0.256, 10.717], [10.399, 9.663, 6.817], [6.222, 5.468, 5.541], [3.064, 0.186, 9.062], [1.879, 7.058, 13.173], [7.186, 9.444, 6.877], [2.476, 9.346, 19.888], [3.954, 10.191, 25.701], [3.912, 1.441, 22.043], [0.566, 5.512, 20.2], [9.19, 2.544, 23.699], [7.45, 7.751, 25.655], [7.456, 10.194, 25.703], [5.701, 3.792, 25.283], [5.674, 2.881, 21.587], [7.453, 1.134, 24.178], [9.185, 9.612, 20.016], [9.252, 6.741, 20.062], [3.952, 2.498, 25.65], [0.522, 4.395, 15.861], [3.956, 6.378, 24.177], [9.203, 0.014, 23.889], [10.019, 8.874, 15.059], [3.951, 4.942, 25.709], [3.958, 9.189, 21.928], [2.196, 2.538, 23.698], [0.456, 4.938, 25.713], [9.198, 7.792, 23.698], [5.705, 0.015, 23.886], [9.065, 1.724, 19.781], [8.989, 4.869, 16.355], [3.948, 6.609, 22.024], [2.129, 2.855, 21.584], [7.562, 3.923, 21.663], [0.39, 1.446, 21.992], [5.706, 9.043, 25.275], [5.699, 2.542, 23.695], [4.02, 0.152, 20.449], [7.451, 4.943, 25.713], [9.258, 8.11, 21.555], [5.664, 4.292, 20.085], [0.446, 2.496, 25.654], [9.2, 3.793, 25.288], [5.68, 8.056, 21.589], [5.705, 5.262, 23.893], [2.243, 6.69, 20.052], [7.453, 6.382, 24.183], [3.892, 3.944, 21.825], [0.541, 9.122, 21.752], [2.207, 9.04, 25.276], [0.457, 6.376, 24.18], [7.405, 0.101, 20.324], [2.2, 1.493, 20.072], [2.212, 7.787, 23.691], [7.446, 2.5, 25.656], [3.96, 7.749, 25.649], [9.204, 5.266, 23.901], [2.258, 8.031, 21.581], [3.953, 1.129, 24.176], [9.186, 2.716, 21.62], [1.312, 8.189, 17.029], [7.379, 6.62, 21.989], [0.503, 6.619, 22.001], [0.462, 7.746, 25.647], [7.481, 1.374, 21.978], [2.205, 5.26, 23.89], [9.204, 9.045, 25.281], [3.957, 0.466, 18.222], [2.203, 4.175, 19.955], [0.454, 10.187, 25.706], [7.311, 5.48, 20.304], [3.904, 5.376, 20.331], [7.471, 9.118, 21.794], [2.201, 0.012, 23.887], [0.452, 1.128, 24.18], [2.202, 3.792, 25.283], [10.283, 2.833, 17.24], [5.706, 7.791, 23.691], [4.082, 5.436, 17.879], [7.193, 2.935, 17.516], [6.968, 4.063, 11.634], [8.628, 5.508, 10.103], [4.157, 3.024, 17.895], [8.862, 4.49, 19.26], [9.114, 5.892, 17.816], [9.447, 7.13, 10.908], [0.444, 5.59, 18.079], [3.89, 0.744, 14.063], [7.142, 6.174, 18.206], [5.629, 1.706, 17.687], [1.008, 0.086, 17.97], [10.165, 9.266, 16.871], [0.566, 0.05, 20.214], [2.904, 9.244, 17.7], [2.018, 7.258, 15.169], [6.972, 5.347, 13.232], [1.936, 4.682, 11.92], [2.953, 9.098, 15.144], [8.768, 2.002, 17.874], [5.68, 9.521, 20.116], [9.149, 0.404, 16.89], [4.621, 2.483, 14.276], [5.677, 2.852, 12.919], [5.599, 1.587, 20.074], [0.551, 3.669, 14.044], [2.168, 3.215, 16.559], [5.758, 6.44, 15.566], [0.043, 6.379, 15.144], [0.27, 3.959, 21.523], [5.518, 6.78, 19.995], [5.482, 6.627, 17.384], [2.435, 5.388, 15.963], [7.072, 0.544, 18.308], [2.207, 1.864, 18.029]]}, "structure_after_r2SCAN": {"cell_angstrom": [10.5, 10.5, 31.0], "elements": "O O O O O O Si O O O O Si O Si O O O O O O Si Si O O O Si O O Si Si O O Si O O O Si Si O O O Si O Si O Si O O O O O Si Si Si O O Si Si O Si O Si O Si O O O Si O O O Si O O O Hf O O O Hf Hf Hf O O O Hf Hf O O O O O O O O O O O Hf O O Hf O Hf O Hf O O Hf Hf O O Hf O O Hf Hf Hf O O O O O Hf Hf Hf O O O O O O Hf O O O Hf Hf O O Hf Hf O O O O In O O O Nb In O O O Nb O Nb In In In O O O Nb O O Nb O O O O O O O O Nb O O In", "tags": "100011010110110101000100011010111101001101001011100110001101101100100010121122221211212212122221111112212112212121122112222121111212211211122212111111111111111111111111111111111111", "positions_angstrom": [[1.08, 2.144, 11.659], [0.661, 9.747, 8.263], [6.392, 0.08, 5.998], [7.056, 6.276, 7.888], [8.469, 8.626, 9.948], [6.462, 4.383, 9.624], [3.548, 4.322, 8.51], [1.314, 9.93, 10.712], [1.014, 5.761, 5.64], [3.798, 6.698, 11.502], [3.702, 9.158, 12.255], [2.032, 4.522, 5.939], [7.787, 7.426, 14.698], [7.015, 9.272, 9.985], [0.21, 8.219, 6.145], [8.766, 1.928, 9.502], [8.786, 9.761, 6.988], [3.012, 5.635, 9.35], [6.623, 9.384, 8.412], [3.448, 2.837, 9.157], [7.683, 5.137, 8.819], [4.753, 7.98, 11.89], [4.848, 4.446, 7.54], [6.923, 8.059, 6.063], [3.56, 4.6, 5.287], [1.653, 6.56, 8.973], [4.375, 4.087, 15.13], [0.083, 6.417, 8.051], [1.892, 9.601, 9.249], [8.781, 2.547, 8.012], [4.532, 8.272, 17.203], [2.637, 2.776, 13.631], [2.251, 6.225, 11.77], [5.57, 7.607, 13.236], [0.452, 0.403, 5.885], [9.647, 0.442, 11.639], [10.4, 6.648, 6.441], [6.131, 1.59, 6.565], [1.079, 6.565, 10.525], [9.379, 7.193, 12.647], [1.228, 3.154, 5.49], [3.066, 9.997, 13.485], [7.602, 1.926, 7.125], [0.953, 1.858, 6.451], [8.873, 8.248, 17.059], [5.069, 4.354, 5.934], [2.322, 8.05, 8.893], [5.8, 8.425, 10.734], [8.035, 2.468, 11.972], [2.431, 1.623, 7.06], [10.278, 2.245, 7.505], [0.749, 0.532, 11.785], [8.388, 1.289, 10.965], [3.51, 1.493, 8.253], [5.62, 2.829, 5.614], [5.017, 1.381, 7.719], [9.311, 7.514, 14.165], [6.51, 6.602, 14.084], [8.871, 6.285, 5.955], [3.312, 4.327, 16.326], [1.551, 10.527, 13.128], [7.275, 6.494, 6.296], [5.525, 1.716, 15.572], [1.454, 3.344, 12.703], [2.263, 4.556, 7.551], [8.531, 4.134, 7.88], [7.162, 0.226, 10.709], [10.399, 9.663, 6.817], [6.222, 5.468, 5.541], [3.064, 0.186, 9.062], [1.674, 7.09, 12.953], [7.186, 9.444, 6.877], [2.293, 9.232, 19.401], [3.745, 10.045, 25.235], [3.759, 1.292, 21.618], [0.279, 5.292, 19.812], [8.981, 2.398, 23.234], [7.241, 7.604, 25.19], [7.247, 10.047, 25.238], [5.492, 3.646, 24.818], [5.467, 2.78, 21.165], [7.244, 0.987, 23.712], [8.996, 9.478, 19.606], [9.073, 6.678, 19.512], [3.743, 2.352, 25.185], [0.281, 4.478, 15.622], [3.747, 6.232, 23.712], [8.994, -0.132, 23.424], [9.893, 9.037, 14.578], [3.742, 4.795, 25.243], [3.762, 9.049, 21.455], [1.987, 2.392, 23.232], [0.247, 4.792, 25.247], [8.989, 7.646, 23.232], [5.496, -0.131, 23.42], [8.953, 1.537, 19.361], [8.722, 4.972, 16.111], [3.776, 6.467, 21.547], [1.918, 2.705, 21.181], [7.311, 3.771, 21.374], [0.172, 1.305, 21.526], [5.497, 8.897, 24.81], [5.49, 2.395, 23.229], [3.838, 0.036, 20.01], [7.242, 4.796, 25.247], [9.069, 7.987, 21.097], [5.508, 4.253, 19.714], [0.237, 2.35, 25.188], [8.991, 3.646, 24.822], [5.483, 7.929, 21.109], [5.496, 5.116, 23.428], [1.997, 6.496, 19.648], [7.244, 6.235, 23.717], [3.648, 3.81, 21.329], [0.365, 8.982, 21.285], [1.998, 8.894, 24.81], [0.248, 6.229, 23.715], [7.241, -0.01, 19.891], [2.056, 1.323, 19.715], [2.003, 7.641, 23.225], [7.237, 2.353, 25.19], [3.751, 7.602, 25.183], [8.996, 5.119, 23.435], [2.07, 7.891, 21.097], [3.744, 0.983, 23.71], [9.012, 2.679, 21.128], [1.073, 8.366, 16.651], [7.191, 6.482, 21.491], [0.209, 6.483, 21.54], [0.253, 7.6, 25.182], [7.312, 1.25, 21.509], [1.996, 5.114, 23.425], [8.995, 8.898, 24.815], [3.788, 0.531, 17.802], [1.927, 3.95, 19.418], [0.245, 10.041, 25.241], [7.272, 5.24, 19.915], [3.66, 5.23, 19.843], [7.27, 8.98, 21.349], [1.992, -0.134, 23.421], [0.243, 0.982, 23.715], [1.993, 3.645, 24.818], [10.053, 2.938, 16.913], [5.497, 7.644, 23.225], [3.847, 5.465, 17.538], [7.014, 3.042, 17.456], [6.99, 4.153, 11.583], [8.603, 5.499, 10.115], [4.013, 3.086, 17.478], [8.964, 4.191, 19.408], [8.989, 6.307, 17.293], [9.529, 7.165, 10.688], [0.177, 5.591, 17.706], [4.11, 0.676, 13.736], [7.13, 6.056, 17.941], [5.465, 1.738, 17.353], [0.775, 0.255, 17.553], [10.002, 9.542, 16.374], [0.373, -0.06, 19.752], [2.748, 9.361, 17.198], [1.841, 7.362, 14.911], [6.924, 5.322, 13.269], [2.057, 4.627, 11.902], [2.932, 9.15, 14.891], [8.579, 2.055, 17.54], [5.514, 9.424, 19.669], [8.926, 0.598, 16.337], [4.475, 2.546, 13.924], [5.259, 3.126, 12.462], [5.396, 1.512, 19.638], [0.305, 3.8, 13.775], [1.937, 3.336, 16.284], [5.719, 6.386, 15.548], [-0.207, 6.558, 15.099], [0.202, 3.835, 21.3], [5.202, 6.75, 19.434], [5.307, 6.681, 17.331], [2.212, 5.477, 15.622], [6.923, 0.54, 17.879], [2.036, 2.042, 17.793]]}, "run_times": ["melt and quench of 2 cells with the learned potential PET-MAD, 64 runs (180 atoms): 2,372 to 5,645 s each on 4 vCPUs (AMD EPYC, Intel Xeon).", "r²SCAN relaxation, 128 runs (180 atoms): 135 to 1,018 s each on 16 vCPUs (AMD EPYC, Intel Xeon).", "HSE06 single point, 4 runs (180 atoms): 771 to 895 s each on 16 vCPUs (AMD EPYC)."]}